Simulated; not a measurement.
{"material": "amorphous SiO₂/largely crystalline HfO₂ with an oxide layer of Ce, at 10.9×10¹⁴ cations/cm²", "family": "thinner and thicker dipole layers between amorphous silica and largely crystalline hafnia", "design": {"dopant": "Ce", "codopant": null, "share": 50, "cations": 12}, "added_cations_1e14_per_cm2": {"Ce": 10.88}, "method": "Learned potentials made this structure. NEP89 quenched the two films, and PET-MAD relaxed them, and then, with every mass set to 25 u, melted the middle of the stack at 5000 K, held it at 3200 K for 4.5 ps, cooled it to 1400 K in 9 ps and then to 100 K, and relaxed it. r²SCAN at 500 eV (PAW, Γ point, dipole correction) then relaxed it for up to 12 steps, towards 0.12 eV/Å. Atoms tagged 0 stayed where the potentials put them, and those tagged 2 moved as one body. The undoped stacks' and crystalline oxides' values were calculated beforehand in the DFT code, with the same PAW files. A threshold shift is the vacuum step of a blank, which is the same stack with a layer of HfO₂, less this stack's. The blank's layer has as many cations as this one. What HSE06 adds to the blank is taken from a blank with eight. No cell was tested for whether bonds still join the silica to the hafnia.", "check_against_measurements": "At this dose the method failed its check. With La, Al and Y, mean shifts from the blank were 0.37 V off, where predicting no shift gives 0.29, though the three came out in the measured order. From the stack with no layer, which wasn't the check's zero, they were 0.20 V off. The measured values were interpolated or scaled from other doses, and the other elements and quantities are unchecked at this one. No measured shift was compared for Ce.", "limits": "There is no silicon channel, gate metal or fixed charge, and the layer was put at the interface by hand. The potentials have no explicit long-range electrostatics. PET-MAD's energies favour large dipoles more than r²SCAN's do, so it probably exaggerates differences between layers. The slab's free faces can set its gap. The melt's height is fixed by an assumed volume for each oxide, which the added thickness mostly repeats.", "note": "This is one small glass. Its step scatters from glass to glass by 0.6 to 1.2 V, depending on the layer, so only the mean of many is a prediction. A state's shares are as the DFT code divides it among the atoms, and another division would give other shares.", "zero_of_the_shifts": "The blank only adds HfO₂ to HfO₂, which should shift nothing, yet its vacuum step lies 0.41 ± 0.05 V from that of the stack with no layer, for an unknown cause. So the zero of these shifts is unsure by about that much, and those from the blank were mostly more negative than the measured ones.", "threshold_shift_of_all_cells_V": {"mean": -0.742, "standard_error": 0.063, "cells": 125, "mean_from_the_stack_with_no_layer": -0.341}, "r2SCAN": {"vacuum_step_hafnia_less_silica_eV": -0.129, "slab_gap_eV": 1.076, "highest_filled_state_shares": {"Si": 0.0, "O": 0.95, "Hf": 0.05, "Ce": 0.0}, "lowest_empty_state_shares": {"Si": 0.0, "O": 0.04, "Hf": 0.0, "Ce": 0.96}, "threshold_shift_V": -1.591, "largest_force_left_eV_per_angstrom": 0.114, "dopants": {"Ce": {"effective_coordination_number": 5.29, "oxygen_bond_angstrom": 2.25, "share_of_its_oxygens_on_Si": 0.42, "share_of_its_oxygens_on_Hf": 0.32}}, "Si_O_Si_bridges": 38, "oxygens_on_one_Si": 20, "O_O_bonds": 0}, "structure_from_the_learned_potentials": {"cell_angstrom": [10.5, 10.5, 31.0], "elements": "Si O O Si Si O O O O Si O O O Si O Si O Si O O O O Si O Si Si Si Si O O Si O O O Si Si Si Si O O O O Si O O O Si O O O O O O O O Si O O O O O O O O O Si O Si O Si O Si O O O Hf O O Hf O Hf Hf Hf O O Hf Hf O Hf O O O Hf O Hf O O O O O Hf Hf O O Hf O Hf O O O O O O Hf Hf O O Hf O O O O O Hf O Hf O O O Hf O Hf O O O Hf Hf O O Hf O O O O O O O O Ce O Ce Ce O O O Ce O O O O Ce O O Ce Ce O O O Ce O O Ce Ce O Ce O O Ce O O", "tags": "011110101110101011011100011100110011010010000101001111111101111000100001212211212121211222211211112122212211112111122122121122222212211212112121111111111111111111111111111111111111", "positions_angstrom": [[6.169, 8.598, 8.492], [1.462, 9.909, 11.337], [9.776, 3.278, 9.656], [0.768, 8.433, 11.325], [8.746, 5.21, 13.663], [3.147, 6.063, 6.733], [1.04, 4.772, 10.874], [7.966, 6.501, 5.989], [5.623, 8.071, 9.951], [9.16, 1.235, 11.794], [3.578, 4.12, 20.622], [3.481, 0.656, 8.152], [3.571, 0.369, 15.517], [1.668, 5.991, 7.423], [6.116, 7.746, 12.688], [1.436, 3.488, 6.124], [0.003, 8.4, 20.186], [2.22, 0.177, 12.544], [7.749, 8.847, 8.683], [1.402, 3.932, 18.23], [5.006, 1.18, 10.178], [1.966, 7.281, 11.26], [9.06, 3.06, 6.469], [9.16, 4.525, 7.114], [2.323, 1.757, 8.34], [10.203, 3.844, 11.139], [5.445, 1.782, 18.397], [2.055, 5.943, 10.346], [2.502, 4.258, 5.111], [5.231, 5.897, 5.333], [8.791, 7.832, 9.46], [8.519, 6.823, 13.887], [0.892, 1.212, 8.862], [1.892, 6.64, 8.903], [6.398, 7.254, 11.185], [0.443, 2.624, 18.451], [6.396, 6.218, 6.477], [4.385, 10.104, 14.359], [6.425, 4.864, 7.414], [9.197, 1.808, 7.503], [9.701, 2.46, 17.39], [5.918, 7.503, 7.332], [6.14, 3.351, 6.837], [2.119, 2.193, 6.788], [5.834, 2.175, 7.906], [2.946, 2.709, 9.531], [3.899, 4.96, 5.76], [3.524, 5.318, 10.257], [10.445, 3.09, 5.529], [4.702, 3.563, 6.088], [4.132, 3.268, 14.505], [2.968, 1.515, 11.915], [9.337, 4.782, 12.173], [7.264, 4.563, 13.896], [9.638, 4.722, 14.966], [3.893, 2.199, 10.766], [4.688, 3.391, 11.55], [9.159, 0.848, 10.162], [7.493, 2.953, 5.954], [1.952, 5.247, 14.931], [7.967, 7.228, 10.72], [10.188, 8.38, 10.114], [2.539, 9.244, 17.799], [9.209, 6.753, 8.321], [0.376, 6.528, 6.502], [5.028, 0.92, 8.571], [10.409, 2.42, 11.971], [9.854, 1.72, 8.985], [5.696, 10.062, 8.071], [9.309, 6.097, 6.872], [1.32, 4.409, 7.484], [4.506, 5.04, 11.504], [7.282, 10.129, 24.072], [6.466, 7.597, 17.346], [2.029, 2.394, 25.837], [5.533, 3.765, 24.362], [9.048, 5.417, 18.245], [4.542, 5.51, 18.714], [3.784, 6.349, 25.465], [4.426, 8.581, 19.978], [2.032, 3.764, 24.364], [5.557, 10.18, 20.576], [9.032, 9.016, 24.364], [5.566, 1.017, 22.133], [5.535, 5.204, 25.888], [7.247, 2.135, 21.735], [0.445, 7.145, 21.746], [7.281, 7.604, 23.88], [0.284, 6.35, 25.465], [0.28, 7.602, 23.88], [9.032, 7.645, 25.838], [5.561, 8.761, 22.234], [9.028, 9.944, 20.68], [5.534, 10.454, 25.887], [2.27, 5.267, 19.63], [0.392, 0.425, 20.76], [3.499, 0.539, 20.717], [9.098, 3.569, 22.189], [2.03, 7.644, 25.84], [5.505, 0.543, 13.72], [2.032, 9.014, 24.366], [7.284, 6.35, 25.464], [3.777, 7.602, 23.881], [5.245, 2.43, 19.886], [0.283, 1.101, 25.462], [0.282, 10.128, 24.074], [0.096, 2.153, 21.798], [6.946, 2.113, 17.82], [10.225, 2.949, 19.912], [7.308, 6.099, 19.94], [0.279, 2.352, 23.878], [5.392, 6.22, 21.634], [2.294, 6.186, 17.618], [9.005, 4.821, 20.347], [7.211, 7.337, 21.743], [9.032, 10.454, 25.888], [3.776, 2.352, 23.879], [5.602, 4.655, 20.309], [0.284, 4.88, 24.075], [2.033, 10.453, 25.888], [1.972, 2.819, 22.167], [5.53, 2.395, 25.833], [9.006, 6.254, 21.837], [3.708, 7.448, 21.73], [2.035, 5.202, 25.889], [3.783, 1.101, 25.463], [9.03, 2.395, 25.834], [3.783, 4.879, 24.074], [5.53, 7.645, 25.836], [9.033, 3.766, 24.362], [10.008, 10.396, 15.903], [7.283, 1.102, 25.461], [3.782, 10.128, 24.074], [8.936, 0.989, 22.146], [8.73, 9.556, 18.407], [5.532, 9.016, 24.364], [3.907, 2.326, 21.674], [7.278, 2.354, 23.877], [5.594, 3.576, 22.216], [8.09, 7.459, 18.39], [9.034, 5.204, 25.888], [8.899, 8.76, 22.278], [7.284, 4.881, 24.072], [9.371, 7.463, 16.714], [2.051, 8.759, 22.139], [1.294, 1.225, 18.379], [7.327, 8.594, 20.189], [1.439, 0.794, 13.801], [8.038, 0.286, 16.89], [7.601, 9.174, 15.213], [3.98, 4.376, 16.548], [6.354, 2.505, 13.635], [4.349, 2.525, 17.456], [4.348, 6.358, 15.693], [4.734, 8.656, 14.976], [6.444, 7.289, 14.89], [2.585, 7.242, 19.881], [6.248, 4.618, 16.503], [7.798, 2.037, 12.147], [5.927, 5.683, 11.156], [8.053, 3.771, 16.649], [7.391, 3.597, 20.263], [7.37, 0.641, 20.318], [0.413, 6.063, 16.56], [2.098, 3.131, 13.969], [1.741, 2.578, 15.81], [5.393, 0.163, 18.492], [7.623, 1.99, 15.284], [4.086, 7.68, 17.98], [9.347, 10.431, 12.697], [0.422, 5.549, 20.354], [2.785, 7.105, 14.084], [1.956, 9.722, 19.907], [3.74, 5.546, 12.818], [1.652, 0.37, 16.321], [2.207, 6.133, 22.061], [1.314, 7.899, 15.308], [9.583, 8.924, 14.323], [0.323, 8.035, 12.813], [3.32, 9.618, 13.147]]}, "structure_after_r2SCAN": {"cell_angstrom": [10.5, 10.5, 31.0], "elements": "Si O O Si Si O O O O Si O O O Si O Si O Si O O O O Si O Si Si Si Si O O Si O O O Si Si Si Si O O O O Si O O O Si O O O O O O O O Si O O O O O O O O O Si O Si O Si O Si O O O Hf O O Hf O Hf Hf Hf O O Hf Hf O Hf O O O Hf O Hf O O O O O Hf Hf O O Hf O Hf O O O O O O Hf Hf O O Hf O O O O O Hf O Hf O O O Hf O Hf O O O Hf Hf O O Hf O O O O O O O O Ce O Ce Ce O O O Ce O O O O Ce O O Ce Ce O O O Ce O O Ce Ce O Ce O O Ce O O", "tags": "011110101110101011011100011100110011010010000101001111111101111000100001212211212121211222211211112122212211112111122122121122222212211212112121111111111111111111111111111111111111", "positions_angstrom": [[6.169, 8.598, 8.492], [1.498, 9.921, 11.178], [9.81, 3.298, 9.598], [0.816, 8.443, 11.216], [8.716, 5.21, 13.517], [3.147, 6.063, 6.733], [1.117, 4.744, 10.887], [7.966, 6.501, 5.989], [5.619, 8.064, 9.934], [9.103, 1.289, 11.764], [3.451, 4.033, 20.262], [3.481, 0.656, 8.152], [3.627, 0.444, 15.242], [1.668, 5.991, 7.423], [6.099, 7.74, 12.613], [1.436, 3.488, 6.124], [-0.161, 8.339, 19.867], [2.226, 0.174, 12.406], [7.749, 8.847, 8.683], [1.23, 3.943, 17.933], [5.013, 1.178, 10.174], [2.027, 7.285, 11.214], [9.06, 3.06, 6.469], [9.16, 4.525, 7.114], [2.323, 1.757, 8.34], [10.216, 3.867, 11.068], [5.267, 1.699, 18.086], [2.108, 5.93, 10.323], [2.502, 4.258, 5.111], [5.231, 5.897, 5.333], [8.808, 7.852, 9.436], [8.542, 6.815, 13.786], [0.892, 1.212, 8.862], [1.892, 6.64, 8.903], [6.43, 7.25, 11.126], [0.308, 2.615, 18.175], [6.396, 6.218, 6.477], [4.439, 10.11, 14.143], [6.425, 4.864, 7.414], [9.197, 1.808, 7.503], [9.539, 2.383, 17.162], [5.918, 7.503, 7.332], [6.14, 3.351, 6.837], [2.119, 2.193, 6.788], [5.834, 2.175, 7.906], [2.969, 2.744, 9.484], [3.899, 4.96, 5.76], [3.58, 5.325, 10.17], [10.445, 3.09, 5.529], [4.702, 3.563, 6.088], [3.993, 3.235, 14.235], [2.951, 1.552, 11.832], [9.333, 4.837, 12.031], [7.217, 4.622, 13.736], [9.606, 4.65, 14.783], [3.91, 2.225, 10.712], [4.716, 3.415, 11.467], [9.131, 0.871, 10.145], [7.493, 2.953, 5.954], [1.877, 5.237, 14.643], [8.007, 7.272, 10.716], [10.231, 8.392, 10.02], [2.476, 9.276, 17.504], [9.209, 6.753, 8.321], [0.376, 6.528, 6.502], [5.028, 0.92, 8.571], [10.392, 2.458, 11.93], [9.854, 1.72, 8.985], [5.696, 10.062, 8.071], [9.309, 6.097, 6.872], [1.32, 4.409, 7.484], [4.582, 5.066, 11.404], [7.134, 10.033, 23.742], [6.434, 7.477, 17.085], [1.88, 2.298, 25.508], [5.384, 3.669, 24.032], [8.855, 5.306, 17.883], [4.478, 5.456, 18.383], [3.636, 6.253, 25.135], [4.309, 8.513, 19.675], [1.884, 3.668, 24.035], [5.436, 10.122, 20.262], [8.883, 8.919, 24.035], [5.434, 0.939, 21.813], [5.387, 5.108, 25.559], [7.099, 2.067, 21.411], [0.268, 7.098, 21.425], [7.132, 7.507, 23.551], [0.136, 6.254, 25.135], [0.131, 7.506, 23.551], [8.884, 7.549, 25.508], [5.421, 8.678, 21.905], [8.885, 9.901, 20.381], [5.386, 10.358, 25.558], [2.109, 5.253, 19.405], [0.244, 0.376, 20.42], [3.364, 0.456, 20.423], [8.952, 3.49, 21.856], [1.881, 7.548, 25.51], [5.581, 0.493, 13.468], [1.883, 8.918, 24.036], [7.136, 6.254, 25.134], [3.629, 7.506, 23.552], [5.104, 2.329, 19.583], [0.134, 1.005, 25.133], [0.134, 10.032, 23.745], [-0.043, 2.068, 21.494], [6.748, 2.088, 17.496], [10.112, 2.935, 19.635], [7.234, 6.052, 19.656], [0.13, 2.256, 23.549], [5.247, 6.156, 21.282], [2.232, 6.118, 17.346], [8.867, 4.744, 20.102], [7.08, 7.27, 21.443], [8.884, 10.357, 25.558], [3.627, 2.256, 23.549], [5.458, 4.576, 19.996], [0.136, 4.783, 23.745], [1.885, 10.357, 25.559], [1.823, 2.776, 21.824], [5.381, 2.299, 25.504], [8.873, 6.162, 21.584], [3.596, 7.395, 21.408], [1.887, 5.106, 25.56], [3.634, 1.005, 25.133], [8.881, 2.299, 25.504], [3.634, 4.782, 23.745], [5.382, 7.549, 25.506], [8.884, 3.67, 24.033], [10.04, 10.378, 15.752], [7.135, 1.006, 25.131], [3.633, 10.032, 23.745], [8.789, 0.914, 21.834], [8.64, 9.526, 18.158], [5.383, 8.92, 24.034], [3.757, 2.251, 21.357], [7.129, 2.258, 23.548], [5.449, 3.5, 21.877], [8.041, 7.43, 18.162], [8.885, 5.108, 25.558], [8.769, 8.667, 21.945], [7.135, 4.785, 23.743], [9.353, 7.432, 16.534], [1.894, 8.65, 21.808], [1.2, 1.247, 18.126], [7.192, 8.54, 19.885], [1.392, 0.734, 13.647], [8.043, 0.362, 16.678], [7.592, 9.159, 15.106], [3.833, 4.324, 16.311], [6.248, 2.545, 13.536], [4.116, 2.406, 17.19], [4.233, 6.426, 15.534], [4.718, 8.677, 14.832], [6.416, 7.249, 14.767], [2.46, 7.24, 19.523], [6.005, 4.487, 16.103], [7.764, 2.136, 12.057], [6.016, 5.666, 11.037], [7.909, 3.796, 16.457], [7.246, 3.535, 19.915], [7.239, 0.595, 19.973], [0.356, 5.977, 16.328], [1.937, 3.14, 13.73], [1.655, 2.621, 15.596], [5.251, 0.079, 18.18], [7.63, 1.995, 15.072], [3.998, 7.638, 17.672], [9.298, 10.492, 12.659], [0.208, 5.613, 19.915], [2.771, 7.151, 13.916], [1.823, 9.645, 19.624], [3.871, 5.629, 12.714], [1.714, 0.415, 16.13], [2.065, 6.018, 21.574], [1.285, 7.863, 15.159], [9.579, 8.918, 14.221], [0.352, 8.074, 12.693], [3.351, 9.622, 12.954]]}, "run_times": ["melt and quench of 2 cells with the learned potential PET-MAD, 64 runs (180 atoms): 2,544 to 5,465 s each on 4 vCPUs (AMD EPYC, Intel Xeon).", "r²SCAN relaxation, 127 runs (180 atoms): 558 to 12,392 s each on 16 vCPUs (AMD EPYC, Intel Xeon).", "HSE06 single point, 4 runs (180 atoms): 775 to 987 s each on 16 vCPUs (AMD EPYC, Intel Xeon)."]}